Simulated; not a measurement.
{"formula": "Mg3Pd12Al", "space_group": "P4/mmm", "property": "plasma frequency and Fermi velocity", "method": {"name": "r²SCAN", "program": "The DFT code and BoltzTraP2 26.3.1", "known_error": "In our tests on 28 metals, its plasma frequencies missed the measured ones by 13% in the median and were mostly too high, most of all in the magnets Fe and FeSn, at 1.7 and 2.6 times the measured."}, "notes": ["The sums over the Fermi surface are at 300 K, without spin–orbit coupling. The plasma frequency is Drude's, unscreened. All electrons are taken to have one mean free path λ, which isn't calculated. Correlations that make electrons heavier are left out."], "caution": "Some of these results are doubtful; see the notes after them.", "structure": {"cell": {"a": 3.922, "c": 15.623}, "sites": [["Mg", "1a", 0, 0, 0], ["Mg", "2g", 0, 0, 0.2533], ["Pd", "1c", 0.5, 0.5, 0], ["Pd", "1d", 0.5, 0.5, 0.5], ["Pd", "2h", 0.5, 0.5, 0.2525], ["Pd", "4i", 0, 0.5, 0.1264], ["Pd", "4i", 0, 0.5, 0.3804], ["Al", "1b", 0, 0, 0.5]], "relaxed_in": "r²SCAN", "starting_structure": "a calculated one from the Alexandria database"}, "values": {"plasma_frequency_eV": 4.64, "rms_fermi_velocity_1e5_m_per_s": 3.76, "resistivity_times_mean_free_path_1e-16_ohm_m2": 10.4, "lowest_plasma_frequency_eV": 4.33, "highest_plasma_frequency_eV": 4.8, "resistivity_times_mean_free_path_along_best_axis_1e-16_ohm_m2": 10.0, "resistivity_times_mean_free_path_along_worst_axis_1e-16_ohm_m2": 11.3}, "ground_state": {"method": "r²SCAN", "program": "dft", "energy_above_hull_meV_per_atom": 20, "magnetic_order": "none"}, "notes_on_the_results": {"notes": ["The plasma frequency is 4.80 eV in the ab plane and 4.33 along c, with a root mean square of 4.64. On their own k-mesh, these sums have 0.88 states per eV and atom at the Fermi level.", "The resistivity times λ is 10.0 × 10⁻¹⁶ Ω m² in the ab plane and 11.3 along c, with a harmonic mean of 10.4.", "A check of the slopes at some points suggests that the interpolation makes the plasma frequency about 5% too low."]}, "run_times": {"this_property": ["r²SCAN single point with band energies, 37 runs (16 atoms, 196 k-points): from 8 s (bands at 44 k-points) to 1.8 min (bands at 612 k-points) on 16 vCPUs, summing to 17 min.", "BoltzTraP2, band interpolation and Boltzmann transport, 5 runs (16 atoms, 13 bands): from 6 s (44 irreducible k-points) to 20 s (1,467 irreducible k-points) on 4 vCPUs (AMD EPYC), summing to 52 s.", "BoltzTraP2, band interpolation and Boltzmann transport, 2 runs (16 atoms, 13 bands): 75 s (3,876 irreducible k-points) and 8.9 min (10,404 irreducible k-points) on 32 vCPUs (Intel Xeon).", "Together these used 10 vCPU-hours."]}}